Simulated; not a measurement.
{"material": "La(001) on TaC(001) (rock salt structure)", "family": "metal films on conducting carbides and nitrides", "design": {"metal": "La(001)", "substrate": "TaC(001)"}, "interface": "La(001) on TaC(001) (rock salt structure)", "metal_structure": "fcc", "model": "A clean film on a clean face, at 0 K. It is strained to a common cell with at least six of its atoms to a layer, and never to a smaller one or a multiple of that, even where the two lattices match, so it usually meets the face at many different sites. The work of adhesion is the work to part them, or twice the metal's surface energy if that is less. The contact angle follows from it by the Young–Dupré equation.", "method": "r²SCAN+rVV10 with PAW at 450 eV, in the DFT code. The learned potential PET-MAD searched for the face's reconstruction and the film's placing, and DFT relaxed the lowest that it found, with the ceramic's lower half held and the film's outer layers rigid. There is no dipole correction. Each material's crystal and surface energy, and an insulator's band edges, were calculated once beforehand, and aren't among this design's timed runs.", "check_against_measurements": {"summary": "The work of adhesion was compared with published wetting, mostly read at second hand (Samsonov 1980, Xiao 1996, Nicholas 1998, Frage 2002, and others). Nearly all is of liquid drops, whose works were divided by 0.78, the median ratio of the liquids' measured tensions to the calculated surface energies. Only six pairs on these crystals were scored, too few for a verdict. Changes between Ag, Cu, Co and Ni on TiN were 0.89 J/m² off, against 1.68 for predicting none. The one change of substrate was 2.7 J/m² off, against a single doubtful angle for Co on ZrN, so the least change is supported only for a change of metal. On TiN and TiC, Ag, Cu, Co and Sn came out 0.5 to 1.2 J/m² too high. Pairs that reacted in the laboratory or were disputed were left out, though some are allowed here, such as Co on TiC. The angle was not scored, and the height is unchecked. Those six are all on the rock salt structure. Two that were found later, Cu on Mo₂C and Ag on Ti₂SnC, were missed by 0.1 and 0.2 J/m². The second was calculated to wet fully, so its value is just twice silver's surface energy. The other structures are unchecked, as are films of Sb, Bi and compounds.", "properties": {"work of adhesion": {"bar": "missed, with an error in a change of 1.30 J/m² where at most 0.45 was allowed, on 4 independent changes where 8 were needed", "least_change_taken_as_resolved": "1.5 J/m²"}}}, "caution": "Some of these results are doubtful; see the notes after them.", "work_of_adhesion_J_per_m2": 1.68, "work_to_part_J_per_m2": 2.28, "work_to_part_before_sides_relax_J_per_m2": 2.58, "work_to_part_by_PET_MAD_J_per_m2": 1.66, "given_back_as_sides_relax_J_per_m2": {"film": 0.23, "ceramic": 0.07}, "contact_angle_degrees": 0, "metal_surface_energy_J_per_m2": 0.84, "ceramic_surface_energy_mean_of_both_faces_J_per_m2": 2.14, "first_layer_above_highest_ceramic_atom_angstrom": 2.53, "first_layer_to_nearest_ceramic_atom": {"La–C": {"least_angstrom": 2.6, "mean_angstrom": 2.65, "film_atoms": 9, "film_atoms_near_the_least": 9, "near_means_within_angstrom": 0.35}, "La–Ta": {"least_angstrom": 3.28, "mean_angstrom": 3.33, "film_atoms": 9, "film_atoms_near_the_least": 9, "near_means_within_angstrom": 0.35}}, "in_the_top_angstrom_of_a_cell_of_the_bare_face": "1 C and 1 Ta", "area_angstrom2": 129.0, "film_principal_strains": [0.0235, 0.0235], "angle_as_laid_between_film_shortest_in_plane_bond_and_face_shortest_repeat_degrees": 33.7, "k_mesh": [2, 2, 1], "structure_relaxed_by_PET_MAD": {"cell_angstrom": [[-6.299, 9.449, 0.0], [-9.449, -6.299, 0.0], [0.0, 0.0, 28.525]], "elements": ["C", "C", "C", "C", "C", "C", "C", "C", "C", "C", "C", "C", "C", "Ta", "Ta", "Ta", "Ta", "Ta", "Ta", "Ta", "Ta", "Ta", "Ta", "Ta", "Ta", "Ta", "C", "C", "C", "C", "C", "C", "C", "C", "C", "C", "C", "C", "C", "Ta", "Ta", "Ta", "Ta", "Ta", "Ta", "Ta", "Ta", "Ta", "Ta", "Ta", "Ta", "Ta", "C", "C", "C", "C", "C", "C", "C", "C", "C", "C", "C", "C", "C", "Ta", "Ta", "Ta", "Ta", "Ta", "Ta", "Ta", "Ta", "Ta", "Ta", "Ta", "Ta", "Ta", "C", "C", "C", "C", "C", "C", "C", "C", "C", "C", "C", "C", "C", "Ta", "Ta", "Ta", "Ta", "Ta", "Ta", "Ta", "Ta", "Ta", "Ta", "Ta", "Ta", "Ta", "La", "La", "La", "La", "La", "La", "La", "La", "La", "La", "La", "La", "La", "La", "La", "La", "La", "La", "La", "La", "La", "La", "La", "La", "La", "La", "La", "La", "La", "La", "La", "La", "La", "La", "La", "La"], "positions_angstrom": [[-11.025, 1.574, 5.5], [-11.025, 4.724, 5.5], [-7.875, -1.576, 5.5], [-7.875, 1.574, 5.5], [-7.875, 4.724, 5.5], [-7.875, 7.873, 5.5], [-4.726, -1.576, 5.5], [-4.726, 1.574, 5.5], [-4.726, 4.724, 5.5], [-14.174, 1.574, 5.5], [-1.576, 1.574, 5.5], [-11.025, -1.576, 5.5], [-7.875, -4.725, 5.5], [-12.599, -0.001, 5.703], [-12.599, 3.149, 5.703], [-9.45, -3.15, 5.703], [-9.45, -0.001, 5.703], [-9.45, 3.149, 5.703], [-9.45, 6.298, 5.703], [-6.3, -3.15, 5.703], [-6.3, -0.001, 5.703], [-6.3, 3.149, 5.703], [-6.3, 6.298, 5.703], [-3.15, -0.001, 5.703], [-3.15, 3.149, 5.703], [-6.3, 9.448, 5.703], [-12.599, 0.0, 7.799], [-12.599, 3.15, 7.799], [-9.449, -3.15, 7.799], [-9.449, 0.0, 7.799], [-9.449, 3.15, 7.799], [-9.449, 6.299, 7.799], [-6.299, -3.15, 7.799], [-6.299, 0.0, 7.799], [-6.299, 3.15, 7.799], [-6.299, 6.299, 7.799], [-3.15, 0.0, 7.799], [-3.15, 3.15, 7.799], [0.0, 0.0, 7.799], [-11.024, 1.575, 7.799], [-11.024, 4.724, 7.799], [-7.874, -1.575, 7.799], [-7.874, 1.575, 7.799], [-7.874, 4.724, 7.799], [-7.874, 7.874, 7.799], [-4.724, -1.575, 7.799], [-4.724, 1.575, 7.799], [-4.724, 4.724, 7.799], [-14.173, 1.575, 7.799], [-1.575, 1.575, 7.799], [-11.024, -1.575, 7.799], [-7.874, -4.724, 7.799], [-11.024, 1.574, 10.07], [-11.032, 4.725, 10.04], [-7.878, -1.572, 10.041], [-7.872, 1.586, 10.043], [-7.875, 4.717, 10.037], [-7.874, 7.875, 10.03], [-4.723, -1.573, 10.028], [-4.718, 1.574, 10.031], [-4.722, 4.731, 10.037], [-14.171, 1.564, 10.041], [-1.576, 1.574, 10.03], [-11.009, -1.575, 10.04], [-7.867, -4.727, 10.039], [-12.584, -0.006, 10.051], [-12.599, 3.139, 10.053], [-9.442, -3.157, 10.039], [-9.444, 0.015, 10.053], [-9.46, 3.154, 10.052], [-9.447, 6.289, 9.976], [-6.301, -3.143, 10.038], [-6.309, 0.003, 9.974], [-6.288, 3.154, 10.04], [-6.307, 6.297, 10.037], [-3.146, -0.002, 10.016], [-3.148, 3.165, 9.975], [0.012, 0.002, 9.975], [-12.595, -0.022, 12.324], [-12.618, 3.143, 12.325], [-9.455, -3.169, 12.319], [-9.429, 0.006, 12.327], [-9.453, 3.172, 12.322], [-9.455, 6.304, 12.392], [-6.293, -3.13, 12.319], [-6.292, 0.007, 12.382], [-6.28, 3.142, 12.318], [-6.318, 6.308, 12.317], [-3.15, 0.001, 12.349], [-3.143, 3.148, 12.389], [-0.007, -0.004, 12.386], [-11.023, 1.572, 12.203], [-11.044, 4.747, 12.135], [-7.866, -1.57, 12.139], [-7.85, 1.594, 12.138], [-7.872, 4.732, 12.136], [-7.882, 7.88, 12.103], [-4.717, -1.565, 12.099], [-4.71, 1.563, 12.101], [-4.725, 4.717, 12.137], [-14.196, 1.555, 12.133], [-1.585, 1.565, 12.099], [-10.999, -1.6, 12.134], [-7.879, -4.732, 12.14], [-18.888, 3.095, 14.928], [-15.894, 5.904, 14.904], [-21.902, 0.35, 14.91], [-16.091, 0.143, 14.911], [-13.043, 2.949, 14.912], [-19.039, -2.585, 14.902], [-21.678, 6.12, 14.905], [-18.749, 8.854, 14.902], [-24.769, 3.339, 14.921], [-21.574, 3.14, 17.667], [-18.812, 5.702, 17.675], [-15.483, 7.558, 17.748], [-18.946, 0.51, 17.665], [-16.213, 3.074, 17.668], [-12.861, 5.009, 17.744], [-17.156, -2.935, 17.787], [-14.485, -0.355, 17.768], [-11.069, 1.549, 17.784], [-18.91, 3.103, 20.41], [-15.76, 5.203, 20.41], [-22.06, 1.004, 20.41], [-16.81, -0.046, 20.41], [-13.661, 2.054, 20.41], [-19.96, -2.146, 20.41], [-21.01, 6.253, 20.41], [-17.86, 8.353, 20.41], [-24.16, 4.153, 20.41], [-21.535, 3.628, 23.025], [-18.385, 5.728, 23.025], [-15.236, 7.828, 23.025], [-19.435, 0.479, 23.025], [-16.285, 2.578, 23.025], [-13.136, 4.678, 23.025], [-17.335, -2.671, 23.025], [-14.186, -0.571, 23.025], [-11.036, 1.529, 23.025]]}, "structure_relaxed_by_DFT": {"cell_angstrom": [[-6.299, 9.449, 0.0], [-9.449, -6.299, 0.0], [0.0, 0.0, 28.525]], "elements": ["C", "C", "C", "C", "C", "C", "C", "C", "C", "C", "C", "C", "C", "Ta", "Ta", "Ta", "Ta", "Ta", "Ta", "Ta", "Ta", "Ta", "Ta", "Ta", "Ta", "Ta", "C", "C", "C", "C", "C", "C", "C", "C", "C", "C", "C", "C", "C", "Ta", "Ta", "Ta", "Ta", "Ta", "Ta", "Ta", "Ta", "Ta", "Ta", "Ta", "Ta", "Ta", "C", "C", "C", "C", "C", "C", "C", "C", "C", "C", "C", "C", "C", "Ta", "Ta", "Ta", "Ta", "Ta", "Ta", "Ta", "Ta", "Ta", "Ta", "Ta", "Ta", "Ta", "C", "C", "C", "C", "C", "C", "C", "C", "C", "C", "C", "C", "C", "Ta", "Ta", "Ta", "Ta", "Ta", "Ta", "Ta", "Ta", "Ta", "Ta", "Ta", "Ta", "Ta", "La", "La", "La", "La", "La", "La", "La", "La", "La", "La", "La", "La", "La", "La", "La", "La", "La", "La", "La", "La", "La", "La", "La", "La", "La", "La", "La", "La", "La", "La", "La", "La", "La", "La", "La", "La"], "positions_angstrom": [[-11.025, 1.574, 5.5], [-11.025, 4.724, 5.5], [-7.875, -1.576, 5.5], [-7.875, 1.574, 5.5], [-7.875, 4.724, 5.5], [-7.875, 7.873, 5.5], [-4.726, -1.576, 5.5], [-4.726, 1.574, 5.5], [-4.726, 4.724, 5.5], [-14.174, 1.574, 5.5], [-1.576, 1.574, 5.5], [-11.025, -1.576, 5.5], [-7.875, -4.725, 5.5], [-12.599, -0.001, 5.703], [-12.599, 3.149, 5.703], [-9.45, -3.15, 5.703], [-9.45, -0.001, 5.703], [-9.45, 3.149, 5.703], [-9.45, 6.298, 5.703], [-6.3, -3.15, 5.703], [-6.3, -0.001, 5.703], [-6.3, 3.149, 5.703], [-6.3, 6.298, 5.703], [-3.15, -0.001, 5.703], [-3.15, 3.149, 5.703], [-6.3, 9.448, 5.703], [-12.599, 0.0, 7.799], [-12.599, 3.15, 7.799], [-9.449, -3.15, 7.799], [-9.449, 0.0, 7.799], [-9.449, 3.15, 7.799], [-9.449, 6.299, 7.799], [-6.299, -3.15, 7.799], [-6.299, 0.0, 7.799], [-6.299, 3.15, 7.799], [-6.299, 6.299, 7.799], [-3.15, 0.0, 7.799], [-3.15, 3.15, 7.799], [0.0, 0.0, 7.799], [-11.024, 1.575, 7.799], [-11.024, 4.724, 7.799], [-7.874, -1.575, 7.799], [-7.874, 1.575, 7.799], [-7.874, 4.724, 7.799], [-7.874, 7.874, 7.799], [-4.724, -1.575, 7.799], [-4.724, 1.575, 7.799], [-4.724, 4.724, 7.799], [-14.173, 1.575, 7.799], [-1.575, 1.575, 7.799], [-11.024, -1.575, 7.799], [-7.874, -4.724, 7.799], [-11.026, 1.574, 10.074], [-11.029, 4.724, 10.036], [-7.879, -1.573, 10.032], [-7.875, 1.582, 10.037], [-7.877, 4.719, 10.032], [-7.872, 7.875, 10.025], [-4.725, -1.576, 10.025], [-4.725, 1.573, 10.025], [-4.724, 4.73, 10.032], [-14.172, 1.569, 10.036], [-1.577, 1.577, 10.026], [-11.016, -1.574, 10.036], [-7.87, -4.727, 10.032], [-12.587, -0.006, 10.008], [-12.602, 3.139, 10.008], [-9.448, -3.159, 9.988], [-9.444, 0.014, 10.007], [-9.463, 3.152, 10.008], [-9.446, 6.281, 9.951], [-6.301, -3.143, 9.988], [-6.32, -0.002, 9.95], [-6.291, 3.149, 9.988], [-6.308, 6.299, 9.987], [-3.149, -0.002, 9.979], [-3.153, 3.172, 9.951], [0.019, 0.004, 9.951], [-12.595, -0.017, 12.293], [-12.615, 3.146, 12.293], [-9.456, -3.164, 12.276], [-9.432, 0.003, 12.293], [-9.453, 3.166, 12.292], [-9.446, 6.294, 12.359], [-6.292, -3.135, 12.275], [-6.305, -0.003, 12.359], [-6.285, 3.142, 12.275], [-6.314, 6.306, 12.275], [-3.15, -0.0, 12.275], [-3.153, 3.155, 12.36], [0.005, 0.003, 12.361], [-11.024, 1.574, 12.204], [-11.04, 4.741, 12.14], [-7.871, -1.578, 12.133], [-7.858, 1.592, 12.142], [-7.871, 4.728, 12.133], [-7.879, 7.887, 12.1], [-4.712, -1.569, 12.1], [-4.718, 1.56, 12.098], [-4.729, 4.721, 12.134], [-14.19, 1.557, 12.14], [-1.589, 1.569, 12.1], [-11.006, -1.592, 12.14], [-7.878, -4.721, 12.134], [-18.891, 3.132, 14.877], [-15.932, 5.855, 14.888], [-21.867, 0.422, 14.887], [-16.169, 0.172, 14.89], [-13.152, 3.018, 14.886], [-19.031, -2.608, 14.887], [-21.607, 6.106, 14.886], [-18.763, 8.894, 14.888], [-24.647, 3.278, 14.89], [-21.489, 3.672, 17.876], [-18.351, 5.737, 17.88], [-15.138, 7.892, 17.89], [-19.42, 0.51, 17.87], [-16.305, 2.562, 17.88], [-13.202, 4.725, 17.904], [-17.356, -2.575, 17.913], [-14.206, -0.631, 17.903], [-11.034, 1.57, 17.927], [-18.903, 3.135, 20.262], [-15.753, 5.235, 20.262], [-22.052, 1.035, 20.262], [-16.803, -0.015, 20.262], [-13.653, 2.085, 20.262], [-19.953, -2.114, 20.262], [-21.002, 6.284, 20.262], [-17.853, 8.384, 20.262], [-24.152, 4.185, 20.262], [-21.528, 3.66, 22.878], [-18.378, 5.76, 22.878], [-15.228, 7.859, 22.878], [-19.428, 0.51, 22.878], [-16.278, 2.61, 22.878], [-13.128, 4.71, 22.878], [-17.328, -2.64, 22.878], [-14.178, -0.54, 22.878], [-11.029, 1.56, 22.878]]}, "work_of_adhesion_is_capped": "The calculated work to part is larger than the metal's own work of cohesion, so the work of adhesion is the latter. The work to part is the interface's, and a margin of under about 0.1 J/m² doesn't settle which would break first.", "notes_on_the_results": {"warnings": ["The first layer's atoms have moved sideways against one another by 0.8 Å in rms, so that layer has turned or rearranged under the rest of the film, and the results are for that structure. In PET-MAD this placing takes 1.66 J/m² to part, against a median of 1.66 for all 16."]}, "run_times": ["search of a film's placings with PET-MAD (140 atoms): 84 s on 16 vCPUs (AMD EPYC).", "r²SCAN+rVV10 relaxation of a slab, 5 runs (36 to 140 atoms): 86 to 1,397 s each on 16 vCPUs (AMD EPYC)."]}